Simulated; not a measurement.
{"material": "AlN with B on 16.7% of the cation sites, as a (0001) film at +2% biaxial strain", "wanted": "its permittivity, stiffness and piezoelectric constants", "series": ["AlN with 8 X on cation sites, in a cell of 48 formula units, as a film at +2% strain: the element X changes", "AlN with n B on cation sites, in a cell of 48 formula units, as a film at +2% strain: the number n changes", "AlN with 8 B on cation sites, in a cell of 48 formula units, as a film: the strain changes", "Wurtzites with 8 B on cation sites, in a cell of 48 formula units, as a film at +2% strain: the host changes"], "method": "Plane-wave PAW DFT in our DFT code, at 0 K, in a neutral periodic cell of 48 formula units, Al40B8N48, with a smooth cutoff centred at 570 eV (510 in HSE06). Structures were searched with the learned potential PET-MAD, and relaxed on the forces of r²SCAN+rVV10. The cations are in one fixed quasi-random arrangement. The film is a bulk cell with no surfaces, whose plane is held at this strain from the same composition's stress-free wurtzite phase (positive is tensile). Its height is free. Values in r²SCAN, PBEsol and LDA are each relaxed again in that functional, on its own lattice. Gaps are between the last filled and the first empty level on four k-points that include Γ, after a search for lower electronic states, and HSE06's are on the r²SCAN+rVV10 structures. Optical permittivities and Born charges are by perturbation theory, on k-points that our DFT code refines. The ions' harmonic response, the stiffness and the Berry phases are by finite differences on the k-point (¼, ¼, ¼).", "definitions": "Permittivities are relative and at fixed strain, stiffnesses are at fixed field, and piezoelectric constants are the proper ones. All are those of one domain, with no part from moving walls, hopping defects or a change of phase. Axis 3 is c, from a cation to the anion that it bonds along c, and the tensors are averaged about it. d33f = e33/C33 and e31f = e31 − e33·C13/C33 are a clamped film's, kt² = e33²/(e33² + ε₀·ε33·C33), and the sound speed is the longitudinal one at open circuit. Stiffnesses are the slopes of the stress in the strained state, and C13 is that of σ3. The effective polar frequency is that at which one vibration with all the Born charges' strength would give the ions' part of the permittivity. The shifts are means along axis 3, for a field or a strain along it, and linearity is tested only there. Coordinations are Hoppe's effective ones.", "known_errors": ["Mean errors of r²SCAN+rVV10 against measurements at room temperature, with marks that were set beforehand: undoped wurtzites' stiffness, 5% on 15 values (mark 10%); undoped wurtzites' piezoelectric constants, 17% on 6 values (mark 20%); undoped wurtzites' static permittivity, 8% on 5 values (mark 15%); AlScN's stiffness, 5% on 14 values (mark 10%) and 8% on 6 changes with doping (mark 50%); AlScN's piezoelectric constants e, 10% on 11 values (mark 20%) and 22% on 2 changes with doping (mark 50%); AlScN's piezoelectric constants d, 13% on 7 values (mark 30%); d33 in wurtzite alloys other than AlScN, 57% on 4 values (mark 30%), which misses; their gain in d33, 37% on 6 changes with doping (mark 50%); AlN alloys' coupling, 36% on 7 values (mark 30%) and 65% on 2 changes with doping (mark 50%), which misses; AlN alloys' sound speed, 6% on 5 values (mark 7%) and 20% on 3 changes with doping (mark 50%); AlN alloys' static permittivity, 19% on 8 values (mark 20%); wurtzites' optical permittivity, 12% on 11 values (mark 10%) and 37% on 5 changes with doping (mark 50%), which misses.", "For AlN and its alloys alone, the sizes were off by these amounts: static permittivity −35 to +15% (9 values); constants e −13 to +24% (14 values); constants d −22 to +28% (9 values); coupling −4 to +94% (7 values); stiffness −16 to +14% (19 values); optical permittivity −6 to −3% (3 values).", "Most alloys' measured values are films' or resonators', and laboratories differ by up to about half, so that error may not all be the method's. Strained films, GaN's piezoelectric constants and hosts other than AlN, GaN and ZnO weren't checked against measurements.", "Against denser k-meshes, in three alloys, the semilocal permittivities, stiffnesses and e33 moved by 0.2% at most, and the shears' e by under 2%.", "In 8 polar cells VASP, along our DFT code's patterns of shifts, differed on average by 12.6% in the ions' part of ε33, 1.2% in e33 and 0.3% in C33.", "In 12 nitride alloys, the standard deviation between two or three quasi-random arrangements was 0 to 8% in e33, 1 to 12% in d33f and 0 to 5% in ε33."], "phases": {"wurtzite": {"static_permittivity_33": {"r²SCAN+rVV10": 10.24, "r²SCAN": 10.3, "PBEsol": 10.83, "LDA": 10.5}, "static_permittivity_11": {"r²SCAN+rVV10": 10.22, "r²SCAN": 11.06, "PBEsol": 9.88, "LDA": 9.49}, "optical_permittivity_33": {"r²SCAN+rVV10": 4.51, "r²SCAN": 4.49, "PBEsol": 4.91, "LDA": 4.8}, "optical_permittivity_11": {"r²SCAN+rVV10": 4.4, "r²SCAN": 4.39, "PBEsol": 4.77, "LDA": 4.66}, "e33_C_per_m2": {"r²SCAN+rVV10": 1.83, "r²SCAN": 1.78, "PBEsol": 1.97, "LDA": 2.03}, "e31_C_per_m2": {"r²SCAN+rVV10": -0.33, "r²SCAN": -0.26, "PBEsol": -0.44, "LDA": -0.48}, "e15_C_per_m2": {"r²SCAN+rVV10": 0.27, "r²SCAN": 0.46, "PBEsol": 0.04, "LDA": -0.01}, "d33f_pm_per_V": {"r²SCAN+rVV10": 5.15, "r²SCAN": 5.02, "PBEsol": 6.0, "LDA": 5.94}, "e31f_C_per_m2": {"r²SCAN+rVV10": -0.92, "r²SCAN": -0.83, "PBEsol": -1.14, "LDA": -1.2}, "thickness_coupling_kt2_percent": {"r²SCAN+rVV10": 9.4, "r²SCAN": 8.9, "PBEsol": 11.0, "LDA": 11.5}, "C33_GPa": {"r²SCAN+rVV10": 355, "r²SCAN": 355, "PBEsol": 328, "LDA": 342}, "C11_GPa": {"r²SCAN+rVV10": 382, "r²SCAN": 370, "PBEsol": 366, "LDA": 385}, "C12_GPa": {"r²SCAN+rVV10": 120, "r²SCAN": 119, "PBEsol": 116, "LDA": 122}, "C13_GPa": {"r²SCAN+rVV10": 116, "r²SCAN": 113, "PBEsol": 116, "LDA": 122}, "C44_GPa": {"r²SCAN+rVV10": 132, "r²SCAN": 128, "PBEsol": 126, "LDA": 132}, "sound_speed_along_c_km_per_s": {"r²SCAN+rVV10": 10.99, "r²SCAN": 10.99, "PBEsol": 10.68, "LDA": 10.83}, "gap_eV": {"r²SCAN+rVV10": 4.64, "r²SCAN": 4.66, "PBEsol": 3.89, "LDA": 4.14, "HSE06": 5.41}, "lattice_constants_A": {"r²SCAN+rVV10": [3.079, 4.784], "r²SCAN": [3.082, 4.79], "PBEsol": [3.085, 4.786], "LDA": [3.062, 4.749]}, "what_explains_them_in_r²SCAN+rVV10": {"c_over_a": 1.554, "mean_u": 0.3859, "least_and_most_buckling_of_a_column_A": [0.47, 0.77], "volume_per_cation_site_A3": 19.63, "density_g_per_cm3": 3.239, "by_element": {"Al": {"coordination": 4.0, "bond_A": 1.895, "bader_charge_e": 2.5, "born_charge_11_33_e": [2.54, 2.75], "shift_against_N_pm_per_MV_per_cm": 0.23, "shift_against_N_pm_per_percent_of_strain": 1.16}, "B": {"coordination": 3.8, "bond_A": 1.66, "bader_charge_e": 2.17, "born_charge_11_33_e": [2.37, 2.28], "shift_against_N_pm_per_MV_per_cm": 0.2, "shift_against_N_pm_per_percent_of_strain": -0.02}, "N": {"coordination": 3.6, "bond_A": 1.831, "bader_charge_e": -2.44, "born_charge_11_33_e": [-2.51, -2.68]}}, "mean_stress_in_the_plane_GPa": 9.4, "effective_polar_frequency_11_33_per_cm": [565, 603], "ions'_part_of_the_permittivity_33": {"linear": 5.73, "between fields of ±1 MV/cm": 5.72}, "with_the_ions_clamped": {"e33_C_per_m2": -0.36, "C33_GPa": 481}, "ions'_part_of_e33_C_per_m2": {"linear": 2.19, "between strains of ±0.5%": 2.19}}}}, "changes": {"from": "AlN with B on 16.7% of the cation sites, as a (0001) film at 0% biaxial strain", "the wurtzite phase's static permittivity along c": {"r²SCAN+rVV10": 0.19, "r²SCAN": 0.18, "PBEsol": 0.33, "LDA": 0.33, "methods_agree_on_the_sign": "yes"}, "the wurtzite phase's e33, in C/m²": {"r²SCAN+rVV10": 0.65, "r²SCAN": 0.67, "PBEsol": 0.6, "LDA": 0.58, "methods_agree_on_the_sign": "yes"}, "the wurtzite phase's d33 with its plane clamped, in pm/V": {"r²SCAN+rVV10": 2.22, "r²SCAN": 2.26, "PBEsol": 2.39, "LDA": 2.3, "methods_agree_on_the_sign": "yes"}, "the wurtzite phase's thickness coupling kt², in %": {"r²SCAN+rVV10": 5.7, "r²SCAN": 5.6, "PBEsol": 5.9, "LDA": 6.0, "methods_agree_on_the_sign": "yes"}, "the wurtzite phase's C33, in GPa": {"r²SCAN+rVV10": -49, "r²SCAN": -46, "PBEsol": -52, "LDA": -57, "methods_agree_on_the_sign": "yes"}}, "r²SCAN+rVV10_structure_of_the_wurtzite_phase": {"cell_A": [[9.236, 0.0, 0.0], [0.0, 10.665, 0.0], [0.0, 0.0, 9.568]], "fractional_positions": {"Al": "0.9980 0.9984 0.0000; 0.1687 0.2530 0.9993; 0.9998 0.1718 0.2492; 0.1716 0.4237 0.2545; 0.0042 0.9995 0.4991; 0.1724 0.2498 0.5002; 0.9998 0.1665 0.7504; 0.1739 0.4240 0.7421; 0.9949 0.4977 0.0044; 0.1747 0.7464 0.9985; 0.9964 0.6634 0.2494; 0.1756 0.9121 0.2553; 0.0039 0.5023 0.4955; 0.1797 0.7429 0.4976; 0.0022 0.6660 0.7504; 0.1738 0.9108 0.7422; 0.3385 0.0003 0.9985; 0.4992 0.2503 0.9929; 0.3360 0.1641 0.2540; 0.4974 0.4286 0.2526; 0.4940 0.2552 0.5041; 0.3345 0.1706 0.7442; 0.3370 0.5062 0.9890; 0.5012 0.7477 0.0044; 0.4970 0.9106 0.2487; 0.4910 0.7451 0.4905; 0.4984 0.9132 0.7483; 0.8307 0.2501 0.0051; 0.6630 0.1741 0.2434; 0.6575 0.0032 0.4982; 0.8314 0.2517 0.4938; 0.6638 0.1678 0.7542; 0.8267 0.4156 0.7486; 0.6672 0.5008 0.0053; 0.8225 0.7506 0.0044; 0.8257 0.9151 0.2452; 0.6574 0.4996 0.4929; 0.8302 0.7516 0.4955; 0.6544 0.6604 0.7487; 0.8253 0.9173 0.7542", "B": "0.3357 0.9983 0.5067; 0.5047 0.4213 0.7503; 0.3396 0.6540 0.2575; 0.3402 0.5023 0.5035; 0.3401 0.6657 0.7477; 0.6643 0.9998 0.0074; 0.8356 0.4215 0.2608; 0.6701 0.6588 0.2612", "N": "0.0016 0.9959 0.1973; 0.1711 0.2543 0.1974; 0.0020 0.1689 0.4441; 0.1885 0.4256 0.4531; 0.9995 0.9950 0.6965; 0.1661 0.2532 0.6944; 0.9993 0.1676 0.9482; 0.1671 0.4215 0.9417; 0.9833 0.4903 0.2047; 0.1872 0.7375 0.1997; 0.0025 0.6721 0.4442; 0.1879 0.9210 0.4541; 0.9954 0.4996 0.6908; 0.1879 0.7350 0.6953; 0.9970 0.6696 0.9505; 0.1697 0.9147 0.9402; 0.3350 0.9992 0.1905; 0.4956 0.2608 0.1902; 0.3356 0.1481 0.4528; 0.4769 0.4249 0.4464; 0.3367 0.0019 0.6759; 0.5000 0.2722 0.7013; 0.3327 0.1657 0.9392; 0.5020 0.4186 0.9221; 0.3344 0.5196 0.1881; 0.4975 0.7302 0.2058; 0.3353 0.6441 0.4275; 0.4807 0.9219 0.4473; 0.3492 0.5113 0.6829; 0.4813 0.7410 0.6907; 0.3387 0.6688 0.9166; 0.5175 0.9222 0.9496; 0.6622 0.0024 0.1767; 0.8313 0.2721 0.2021; 0.6602 0.1710 0.4399; 0.8325 0.4199 0.4271; 0.6613 0.0018 0.6910; 0.8312 0.2488 0.6912; 0.6664 0.1493 0.9532; 0.8292 0.4151 0.9422; 0.6797 0.5090 0.2076; 0.8107 0.7396 0.2022; 0.6645 0.6669 0.4268; 0.8287 0.9205 0.4410; 0.6486 0.4904 0.6917; 0.8268 0.7476 0.6933; 0.6634 0.6641 0.9416; 0.8134 0.9247 0.9541"}}, "run_times": ["one phase's search with PET-MAD, and its r²SCAN+rVV10 relaxations in our DFT code (96 atoms): 140 s on 4 vCPUs (AMD EPYC).", "one phase's search with PET-MAD, and its r²SCAN+rVV10 relaxations in our DFT code (96 atoms): 214 s on 8 vCPUs (AMD EPYC).", "one phase's r²SCAN+rVV10 relaxations in our DFT code as a clamped film, with starts and steps from PET-MAD (96 atoms): 225 s on 4 vCPUs (Intel Xeon).", "r²SCAN+rVV10 relaxations and responses to fields and strains, for 1 phase, in our DFT code (96 atoms): 647 s on 8 vCPUs (AMD EPYC).", "the phases relaxed again in r²SCAN, in our DFT code, with steps from PET-MAD (96 atoms): 94 s on 4 vCPUs (AMD EPYC).", "r²SCAN relaxations and responses to fields and strains, for 1 phase, in our DFT code (96 atoms): 442 s on 8 vCPUs (AMD EPYC).", "the phases relaxed again in PBEsol, in our DFT code, with steps from PET-MAD (96 atoms): 82 s on 4 vCPUs (AMD EPYC).", "PBEsol relaxations and responses to fields and strains, for 1 phase, in our DFT code (96 atoms): 289 s on 8 vCPUs (AMD EPYC).", "the phases relaxed again in LDA, in our DFT code, with steps from PET-MAD (96 atoms): 54 s on 4 vCPUs (AMD EPYC).", "LDA relaxations and responses to fields and strains, for 1 phase, in our DFT code (96 atoms): 374 s on 8 vCPUs (AMD EPYC).", "HSE06 single points in our DFT code, with a search for lower electronic states (96 atoms): 12 s on one H200."]}